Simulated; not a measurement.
{"formula": "Sr2ZnP2", "space_group": "Cmc2_1", "property": "lattice thermal conductivity", "of": {"temperature_K": 300}, "method": {"name": "the phonons' Boltzmann equation with three-phonon, four-phonon and isotope scattering, and wave-like tunnelling between branches, on forces from r²SCAN+rVV10", "program": "The DFT code, phono3py 4.13 and FourPhonon 1.3, with our own scripts for the force constants", "known_error": "In our test of r²SCAN near 300 K on 44 crystals that are bonded in three dimensions, it lay typically 13% above single crystals' measured values and 50% above polycrystals', and one in ten was off by a factor of 2."}, "notes": ["The crystal is taken as perfectly ordered, and any mixing of its elements on one kind of site, as in a solid solution, would usually lower the conductivity, and greatly if their masses differ widely.", "The conductivity is a mean over directions, for the perfect lattice as it is at 0 K, whether or not that survives to this temperature.", "The force constants were fitted to the forces in 142 randomly displaced supercells, with Born charges found by perturbation theory with r²SCAN.", "The strongest bonds set the cubic forces' share, which says little of a loosely held atom.", "The carriers' medians are weighted by the heat that each mode carries, and that of the free path needn't be the product of the other two. These medians follow whichever modes still carry the heat, so more scattering can raise them.", "The carriers' speed along a direction is only its part that way, and the figures that name no direction are of the mean.", "Branches are counted from the lowest at each wavevector.", "The phonons' mesh has 810 wavevectors, and a listed mode's share of the heat is that of all its equivalent wavevectors together. The modes nearest Γ also stand for the longer waves that the mesh misses, so their shares, and those of the lowest frequencies, depend on the mesh. The four-phonon rates are sampled at random, so the lifetime and share of a mode that is scattered mostly that way can be far off.", "Tunnelling between branches is in the conductivity, and is left out of the shares of the heat and of the medians.", "An element's sites are numbered in the order in which the structure lists them.", "Wavevectors q are in the reciprocal axes of the conventional cell. After ≡ comes the shortest equivalent one.", "The remaining notes are on the crystal's structure and ground state.", "The gap in r²SCAN+rVV10 is typically 20 to 30% too narrow, by our tests."], "structure": {"cell": {"a": 4.197, "b": 16.093, "c": 7.395}, "sites": [["Sr", "4a", 0, 0.0348, 0], ["Sr", "4a", 0, 0.2064, 0.3281], ["Zn", "4a", 0, 0.4054, 0.1412], ["P", "4a", 0, 0.165, 0.7215], ["P", "4a", 0, 0.4385, 0.7982]], "relaxed_in": "r²SCAN+rVV10", "starting_structure": "a calculated one from the Alexandria database"}, "values": {"conductivity_W_per_m_K": 1.3, "conductivity_by_axis_W_per_m_K": {"a": 1.9, "b": 0.64, "c": 1.5}, "isotopically_pure_conductivity_W_per_m_K": 1.4, "conductivity_in_100_nm_grains_W_per_m_K": 1.1, "conductivity_by_axis_within_one_100_nm_grain_W_per_m_K": {"a": 1.6, "b": 0.55, "c": 1.2}, "frequency_below_which_heat_is_carried_in_100_nm_grains_cm-1": {"50%": 67, "90%": 162}, "percent_of_heat_by_the_lowest_three_branches_in_100_nm_grains": 57, "lattice_thermal_diffusivity_mm2_per_s": 0.86, "isochoric_heat_capacity_MJ_per_m3_K": 1.56, "heat_carriers": {"median_free_path_nm": 9.6, "median_speed_km_per_s": 2.3, "median_lifetime_ps": 4.7, "percent_of_heat_capacity_that_carries_half_the_heat": 1.2}, "heat_carriers_along_the_best_direction": {"median_speed_km_per_s": 2.0, "median_lifetime_ps": 4.3, "percent_of_heat_capacity_that_carries_half_the_heat": 0.75}, "heat_carriers_along_the_worst_direction": {"median_speed_km_per_s": 2.0, "median_lifetime_ps": 5.0, "percent_of_heat_capacity_that_carries_half_the_heat": 0.19}, "frequency_below_which_heat_is_carried_cm-1": {"50%": 50, "90%": 153}, "percent_of_heat_by_frequency_cm-1": {"0 to 25": 19, "25 to 50": 30, "50 to 75": 16, "75 to 100": 13, "100 to 125": 6, "125 to 150": 4, "150 to 175": 5, "175 to 200": 1, "200 to 225": 1, "over 225": 5}, "percent_of_heat_by_branch": {"1": 15, "2": 30, "3": 21, "4": 3, "5": 4, "6": 4, "7 to 30": 24}, "modes_that_carry_the_most_heat": [{"branch": 3, "at": "q = (1/15, 0, 1/9)", "equivalent_wavevectors": 4, "frequency_cm-1": 37, "speed_km_per_s": 5.0, "lifetime_ps": 15, "percent_of_heat": 3.8}, {"branch": 2, "at": "q = (0, 0, 1/9)", "equivalent_wavevectors": 2, "frequency_cm-1": 16, "speed_km_per_s": 3.2, "lifetime_ps": 67, "percent_of_heat": 3.6}, {"branch": 3, "at": "q = (1/15, 0, 0)", "equivalent_wavevectors": 2, "frequency_cm-1": 28, "speed_km_per_s": 5.2, "lifetime_ps": 22, "percent_of_heat": 3.5}, {"branch": 1, "at": "q = (1/15, 0, 0)", "equivalent_wavevectors": 2, "frequency_cm-1": 17, "speed_km_per_s": 3.2, "lifetime_ps": 50, "percent_of_heat": 2.9}, {"branch": 3, "at": "q = (0, 0, 1/9)", "equivalent_wavevectors": 2, "frequency_cm-1": 22, "speed_km_per_s": 4.3, "lifetime_ps": 30, "percent_of_heat": 2.9}, {"branch": 3, "at": "q = (1/15, 1/3, 1/9)", "equivalent_wavevectors": 8, "frequency_cm-1": 49, "speed_km_per_s": 4.7, "lifetime_ps": 5.6, "percent_of_heat": 2.5}, {"branch": 1, "at": "q = (1/15, 0, 1/9)", "equivalent_wavevectors": 4, "frequency_cm-1": 20, "speed_km_per_s": 2.6, "lifetime_ps": 31, "percent_of_heat": 2.1}, {"branch": 2, "at": "q = (0, 1/3, 1/9)", "equivalent_wavevectors": 4, "frequency_cm-1": 27, "speed_km_per_s": 3.1, "lifetime_ps": 18, "percent_of_heat": 2.0}], "heat_capacity_weighted_anharmonic_linewidth_percent_of_frequency": 3.6, "cubic_forces_at_classical_thermal_displacements_percent_of_harmonic": 17, "four_phonon_percent_of_heat_carrying_phonons_scattering": 20, "tunnelling_percent_of_conductivity": 12}, "ground_state": {"method": "r²SCAN+rVV10", "program": "dft", "energy_above_hull_meV_per_atom": 0, "magnetic_order": "none"}, "notes_on_the_results": {"notes": ["The conductivity would be 32% higher without four-phonon scattering, and 1% lower in the relaxation-time approximation.", "Our own correction for the longest sound waves, which phono3py's mesh samples poorly, gives 10% of the conductivity.", "The grains' walls are taken to scatter every phonon. The conductivity in grains includes 0.17 W/(m K) of tunnelling, which was calculated again with the walls' scattering added to the modes' widths. The values by axis within one grain include tunnelling.", "Tunnelling isn't calculated again for the mean values without four-phonon scattering and with one isotope of each element, but is held at 0.16 W/(m K).", "By the fitted force constants, the lowest optical mode at Γ is 68 cm⁻¹, with 82% of its kinetic energy on Zn and 13% on Sr; and the lowest mode of the waves that double the cell, at the zone-boundary point q = (1, 0, 0) ≡ (0, 1, 0), is 42 cm⁻¹, moving the atoms mostly along c, with 55% of its kinetic energy on Zn, 33% on Sr (23% on Sr1) and 12% on P. A mode can be low because its atoms are heavy, so these shares needn't show which atom is held most loosely.", "A separate calculation of its harmonic spectrum, by frozen waves, found no imaginary mode at its own wavevectors."]}, "run_times": {"this_property": ["Drawing of randomly displaced supercells: 2 s on 4 vCPUs (AMD EPYC).", "r²SCAN+rVV10 single point, 36 runs: from 13 s (30 atoms, 2×2×2 k-mesh) to 19 s (30 atoms, 8 k-points) on 4 vCPUs (AMD EPYC), summing to 10 min.", "r²SCAN+rVV10 single point, 110 runs: from 7 s (40 atoms, 2×2×2 k-mesh) to 18 s (50 atoms, 12 k-points) on 16 vCPUs (AMD EPYC), summing to 20 min.", "r²SCAN DFPT permittivity and Born charges with their ground state (10 atoms, 120 k-points, 540-point k-mesh for the density and further k-points of its own for the field's response): 64 s on 16 vCPUs (AMD EPYC).", "phono3py and FourPhonon, phonon Boltzmann transport with three-phonon scattering and randomly sampled four-phonon processes, after a fit of force constants to given forces (10 atoms, 810 three-phonon q-points): 3.8 min on 16 vCPUs (Intel Xeon).", "Together these used 7.3 vCPU-hours."]}}